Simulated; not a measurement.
{"formula": "Ag6SbF12", "space_group": "R-3", "property": "surface energy and work function", "of": {"face": "(1 0 -1 1)", "terminations": ["AgF, with Ag at 1.14 Å beneath it as cut", "F, with F at 1.56 Å beneath it as cut"]}, "method": {"name": "r²SCAN on a slab", "program": "dft", "known_error": "In our r²SCAN tests on four faces of Fe and Ni, work functions were 0.25 to 1.0 eV too low, and Fe's mean surface energy matched measurement; other magnets' are untested."}, "notes": ["The slab was started in the crystal's magnetic order, and no other was tried at the face.", "The surface stress is rough: in our test on one face of a metal, it went from 0.8 to 1.9 N/m with the mesh and the thickness.", "The cut isn't flat, but goes round some atoms.", "The slab's two sides differ, so its energy and stress are their means, and any pair of numbers is in the order of the terminations.", "The slab is bare and stoichiometric. A learned potential (PET-OMat) chose its cut and starting positions, from which r²SCAN relaxed it, with its middle held. A reconstruction may have been missed, and no other thickness was tried.", "The values leave out spin–orbit coupling.", "The remaining notes are on the crystal's structure and ground state.", "Without a U, r²SCAN can turn an insulating oxide or halide with moments into a metal.", "r²SCAN can give a metal moments that are too large, or that the real one lacks, and can choose the wrong order."], "caution": "Some of these results are doubtful; see the notes after them.", "values": {"mean_surface_energy_J_per_m2": 0.27, "work_function_eV": [6.34, 7.27], "mean_tensile_surface_stress_averaged_over_directions_N_per_m": 0.1, "outer_atoms_move_out_from_slab_middle_A": [{"Ag": -0.88, "F": 0.16}, {"F": -0.18}]}, "structure": {"cell": {"a": 10.209, "c": 9.985}, "sites": [["Ag", "18f", 0.0311, 0.2402, 0.6384], ["Sb", "3a", 0, 0, 0], ["F", "18f", 0.0158, 0.2316, 0.3947], ["F", "18f", 0.0622, 0.1738, 0.8905]], "relaxed_in": "r²SCAN", "starting_structure": "a calculated one from the Alexandria database", "slab": {"atoms": 38, "thickness_A": 13.2, "surface_cell": {"a": 6.77, "b": 6.77, "gamma": 97.9}}}, "ground_state": {"method": "r²SCAN", "program": "dft", "energy_above_hull_meV_per_atom": 34, "magnetic_order": "ferromagnetic", "kind_of_order_is_decided_in_this_method": false}, "notes_on_the_results": {"notes": ["Relaxing moves Ag atoms by up to 1.1 Å, so the values are of a face that has rearranged, and may no longer end as it was cut.", "The atoms of so soft a crystal can stay where the learned potential left them, with forces under the limit, so the outer atoms' moves are unsure.", "The cut breaks 4.4 Ag–F (2.22 Å) bonds per nm², besides 19.8 Ag–F (2.67 to 2.92 Å) contacts, for the two new faces together.", "Another cut of this face gives 0.31 J/m².", "The remaining notes are on the crystal's structure and ground state.", "The magnetic order is undecided, since a rougher run with opposed spins, which are slight within the atomic spheres, ended near or below parallel spins and wasn't followed up.", "The ground state's Fermi level lies about 0.2 eV below a gap of about 0.9 eV, with 1 hole between them for every 19 atoms."]}, "run_times": {"this_property": ["The learned potential PET-OMat, first guess at the structure, which DFT may not use (19 atoms): 11 s on 4 vCPUs (AMD EPYC).", "The learned potential PET-OMat, screening and relaxations of candidate slabs, 4 runs: from 2.1 min (at most 96 atoms, 1 face) to 8.3 min (at most 96 atoms, 12 faces) on 16 vCPUs, summing to 17 min.", "r²SCAN relaxation in a fixed cell, 4 runs (spin-polarised, cell with vacuum): from 2.1 min (76 atoms, 16 k-points, 6 steps) to 17 min (38 atoms, 36 k-points, 10 steps) on 16 vCPUs (Intel Xeon), summing to 25 min.", "r²SCAN single point, 7 runs (spin-polarised): from 1.9 min (76 atoms, 36 k-points, cell with vacuum) to 4.3 min (38 atoms, 64 k-points, cell with vacuum) on 16 vCPUs (Intel Xeon), summing to 22 min.", "Together these used 17 vCPU-hours.", "These runs were for 4 cuts of its faces together."]}}